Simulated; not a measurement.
{"material": "amorphous Hf₀.₆Y₀.₄O₁.₈ on Si", "family": "amorphous insulators on silicon, germanium and other cubic channels", "design": {"channel": "Si", "host": "Hf", "guest": "Y", "share": 0.4, "nitrogen": 0}, "what": "one periodic stack of amorphous Hf₀.₆Y₀.₄O₁.₈ and Si(001), with two interfaces", "formula": "Hf24Y16O88Si88", "method": "A stack is periodic, with two abrupt interfaces on Si(001), and has no native oxide, interlayer, hydrogen or fixed charge. The insulator has just enough extra anions to take the electrons of the faces' cut bonds. The insulator was melted and quenched between the faces by the learned potential PET-MAD, with every mass set to 25 u, under restraints that keep the channel whole, its back bonds free of anions, the anions apart and the film unpolarised. Then r²SCAN relaxed it for up to about eight steps at one k-point, with the channel's inner planes held, and lined up the two sides by the potentials at their atoms. The insulator's edges are medians over 6 cells of the glass alone, which PET-MAD quenched and r²SCAN relaxed. They are from PBE0 with 1/ε∞ of exact exchange, in one snapshot of PET-MAD's zero-point and 300 K vibrations. The channel's edges are HSE06's at r²SCAN's lattice, with the valence edge raised as spin–orbit coupling raises r²SCAN's. The code is our DFT code, but for the channel's lattice and spin–orbit shift and the glass's ε∞, which are VASP's.", "check_against_measurements": {"summary": "This method failed its check, against internal photoemission from one group on 12 channels and photoemission from seven groups on silicon. Between channels, a change in the insulator's conduction edge over the channel's valence edge was 0.68 eV off (root mean square), where 0.5 was allowed and predicting no change gives 0.70. A change of insulator was 0.69 eV off for electrons, against 0.64, and 0.87 for holes, against 0.92. Without silica, both were about twice as far off as predicting no change. Against internal photoemission, the conduction edges of insulators other than silica lay 0.5 eV too low on silicon, on average, and 0.5 eV too high on germanium. Barriers for holes were 0.7 eV too high on average, and Al₂O₃'s and HfO₂'s on silicon 0.9 to 2.3 eV too high. Nine of the alloy channels weren't compared, SiGe among them. The channel's gap, which the barrier for electrons subtracts, is unchecked, as are the density, the permittivity and the bonds.", "properties": {}}, "caveats": ["The potential feels no long-range field, and it sets where the ions near the interface end up, and so the interface's dipole. Melting eight pairs again in r²SCAN moved their mean barriers by up to 0.7 eV, and the standard errors leave that out.", "A stack has a gap if r²SCAN gives it over 0.3 eV at its one k-point. The others are averaged in, and the mean is unsound if they are the majority.", "By our own rule, a cell is partly crystallised if its cations' strongest Bragg peak is over half a perfect crystal's. Glassy ones have 0.15 to 0.4 of it, and some lie between.", "The hybrid's gaps of these glasses can miss those of real films by about 2 eV either way. Silica's is 9.9 eV against a measured 8.9 (Afanas'ev and Stesmans, 2000)."], "against_photoemission": "This very pair wasn't compared. In the check's HfO₂ on Si, the insulator's conduction edge over the channel's valence edge is 0.65 eV below the median of 3 series of measurements (whose values span 0.1 eV), and the barrier for holes is 1.12 eV above the median of 6 series of measurements (whose values span 0.6 eV). In the check's Hf₀.₇Si₀.₃O₂ on Si, the insulator's conduction edge over the channel's valence edge is 0.37 eV below the median of 2 series of measurements (whose values span 0.5 eV), and the barrier for holes is 1.20 eV above the median of 2 series of measurements (whose values span 0.6 eV). In the check's Hf₀.₉Si₀.₁O₂ on Si, the insulator's conduction edge over the channel's valence edge is 0.25 eV below one group's measured value, and the barrier for holes is 0.63 eV above one group's measured value. This design may miss by another amount.", "this_stack": {"electron_barrier_ev": 1.761, "hole_barrier_ev": 3.34, "r2scan_gap_at_one_k_point_ev": 1.232}, "mean_of_all_stacks": {"electron_barrier_ev": 1.6, "hole_barrier_ev": 3.505, "percent_with_a_gap": 100.0}, "partly_crystallised": false, "strongest_bragg_peak_of_the_cations": 0.25, "mean_atom_of_the_channel_faces": {"bonds_to_insulator_anions": 2.0, "bonds_to_insulator_cations": 0.0, "bonds_along_the_face": 0.0, "share_with_under_four_bonds": 0.0}, "largest_force_left_ev_angstrom": 0.095, "quench_ps": 13.8, "structure_from_learned_potential": {"lattice_angstrom": [[10.88, 0.0, 0.0], [0.0, 10.88, 0.0], [0.0, 0.0, 30.022]], "sites_fractional": [["Si", 0.9754, 0.9704, 0.459], ["Si", 0.2656, 0.256, 0.4459], ["Si", 0.0227, 0.5218, 0.4537], ["Si", 0.2201, 0.7399, 0.4528], ["Si", 0.4986, 0.0225, 0.4512], ["Si", 0.7139, 0.2226, 0.4547], ["Si", 0.4806, 0.4576, 0.4573], ["Si", 0.7596, 0.7696, 0.4581], ["Si", 0.1234, 0.3775, 0.4074], ["Si", 0.3776, 0.1278, 0.4001], ["Si", 0.1133, 0.8745, 0.4067], ["Si", 0.3786, 0.624, 0.4153], ["Si", 0.6218, 0.3684, 0.4074], ["Si", 0.8724, 0.1215, 0.4139], ["Si", 0.6196, 0.8758, 0.4111], ["Si", 0.8728, 0.6293, 0.4111], ["Si", 0.9959, 0.2473, 0.365], ["Si", 0.245, 0.9972, 0.3619], ["Si", 0.9941, 0.747, 0.3617], ["Si", 0.2538, 0.5032, 0.3642], ["Si", 0.5025, 0.2526, 0.3587], ["Si", 0.7488, 0.9992, 0.3648], ["Si", 0.499, 0.7472, 0.3654], ["Si", 0.7499, 0.5012, 0.3648], ["Si", 0.125, 0.125, 0.3171], ["Si", 0.375, 0.375, 0.3171], ["Si", 0.125, 0.625, 0.3171], ["Si", 0.375, 0.875, 0.3171], ["Si", 0.625, 0.125, 0.3171], ["Si", 0.875, 0.375, 0.3171], ["Si", 0.625, 0.625, 0.3171], ["Si", 0.875, 0.875, 0.3171], ["Si", 0.0, 0.0, 0.2718], ["Si", 0.25, 0.25, 0.2718], ["Si", 0.0, 0.5, 0.2718], ["Si", 0.25, 0.75, 0.2718], ["Si", 0.5, 0.0, 0.2718], ["Si", 0.75, 0.25, 0.2718], ["Si", 0.5, 0.5, 0.2718], ["Si", 0.75, 0.75, 0.2718], ["Si", 0.125, 0.375, 0.2265], ["Si", 0.375, 0.125, 0.2265], ["Si", 0.125, 0.875, 0.2265], ["Si", 0.375, 0.625, 0.2265], ["Si", 0.625, 0.375, 0.2265], ["Si", 0.875, 0.125, 0.2265], ["Si", 0.625, 0.875, 0.2265], ["Si", 0.875, 0.625, 0.2265], ["Si", 0.0, 0.25, 0.1812], ["Si", 0.25, 0.0, 0.1812], ["Si", 0.0, 0.75, 0.1812], ["Si", 0.25, 0.5, 0.1812], ["Si", 0.5, 0.25, 0.1812], ["Si", 0.75, 0.0, 0.1812], ["Si", 0.5, 0.75, 0.1812], ["Si", 0.75, 0.5, 0.1812], ["Si", 0.125, 0.125, 0.1359], ["Si", 0.375, 0.375, 0.1359], ["Si", 0.125, 0.625, 0.1359], ["Si", 0.375, 0.875, 0.1359], ["Si", 0.625, 0.125, 0.1359], ["Si", 0.875, 0.375, 0.1359], ["Si", 0.625, 0.625, 0.1359], ["Si", 0.875, 0.875, 0.1359], ["Si", 0.0016, 0.9997, 0.0915], ["Si", 0.2497, 0.249, 0.0905], ["Si", 0.0, 0.4994, 0.089], ["Si", 0.2536, 0.7476, 0.0895], ["Si", 0.5026, 0.997, 0.0881], ["Si", 0.7505, 0.2502, 0.0898], ["Si", 0.5002, 0.4993, 0.0904], ["Si", 0.7478, 0.7508, 0.0902], ["Si", 0.128, 0.3749, 0.0433], ["Si", 0.3716, 0.1212, 0.0447], ["Si", 0.1225, 0.8696, 0.0466], ["Si", 0.3811, 0.6254, 0.0428], ["Si", 0.6226, 0.3723, 0.0449], ["Si", 0.8792, 0.1263, 0.0458], ["Si", 0.6326, 0.8763, 0.0405], ["Si", 0.8668, 0.6206, 0.0452], ["Si", 0.0214, 0.2286, 0.9995], ["Si", 0.2273, 0.0096, 0.001], ["Si", 0.9762, 0.7641, 0.0031], ["Si", 0.2771, 0.4772, 0.9997], ["Si", 0.4795, 0.2643, 0.0008], ["Si", 0.7856, 0.9865, 0.997], ["Si", 0.5303, 0.7248, 0.9969], ["Si", 0.7321, 0.5059, 0.9976], ["Y", 0.5747, 0.6375, 0.5515], ["O", 0.7263, 0.4354, 0.7954], ["Hf", 0.5685, 0.9649, 0.6017], ["O", 0.4806, 0.7757, 0.949], ["O", 0.4393, 0.316, 0.8458], ["O", 0.0386, 0.9992, 0.5078], ["O", 0.2841, 0.8722, 0.8048], ["O", 0.7474, 0.6849, 0.7888], ["O", 0.1849, 0.3423, 0.7614], ["Hf", 0.1141, 0.8012, 0.8301], ["O", 0.8913, 0.1444, 0.8746], ["O", 0.2583, 0.65, 0.7776], ["O", 0.3582, 0.1389, 0.7443], ["Hf", 0.0747, 0.3631, 0.8176], ["O", 0.3067, 0.7928, 0.6996], ["O", 0.5117, 0.5578, 0.8058], ["Hf", 0.9588, 0.0832, 0.8087], ["Y", 0.3335, 0.4446, 0.5447], ["Hf", 0.4954, 0.4031, 0.666], ["O", 0.0305, 0.6906, 0.962], ["O", 0.4707, 0.6253, 0.7312], ["Hf", 0.4993, 0.0518, 0.7114], ["O", 0.6324, 0.1328, 0.5749], ["O", 0.9873, 0.501, 0.784], ["O", 0.573, 0.0219, 0.8805], ["O", 0.1289, 0.6256, 0.4709], ["Y", 0.0823, 0.5929, 0.9062], ["O", 0.2275, 0.3213, 0.6296], ["O", 0.4092, 0.989, 0.4921], ["Hf", 0.7516, 0.9967, 0.8857], ["O", 0.9271, 0.2553, 0.7839], ["O", 0.4935, 0.5087, 0.8978], ["O", 0.219, 0.1606, 0.4829], ["O", 0.0914, 0.8771, 0.6802], ["Hf", 0.2558, 0.897, 0.6438], ["O", 0.2132, 0.7349, 0.8824], ["O", 0.5111, 0.8874, 0.7492], ["Y", 0.1482, 0.1177, 0.9078], ["O", 0.7325, 0.5393, 0.874], ["O", 0.6664, 0.2765, 0.8803], ["Hf", 0.6558, 0.5683, 0.7415], ["O", 0.124, 0.1187, 0.9873], ["O", 0.4901, 0.7746, 0.8484], ["O", 0.0317, 0.7989, 0.7705], ["Y", 0.0417, 0.2489, 0.6129], ["Y", 0.5134, 0.7382, 0.6735], ["O", 0.8763, 0.0212, 0.7346], ["O", 0.965, 0.4482, 0.6326], ["O", 0.6362, 0.6189, 0.9784], ["O", 0.3843, 0.012, 0.5795], ["O", 0.9649, 0.4625, 0.4976], ["Y", 0.7326, 0.888, 0.7583], ["Hf", 0.2528, 0.2432, 0.7018], ["Hf", 0.8537, 0.5742, 0.8235], ["Hf", 0.7755, 0.4245, 0.6451], ["O", 0.4454, 0.2862, 0.5657], ["Y", 0.6174, 0.6904, 0.8994], ["O", 0.7278, 0.497, 0.5778], ["O", 0.2591, 0.7192, 0.6183], ["O", 0.989, 0.2611, 0.9475], ["Hf", 0.4798, 0.1738, 0.8919], ["O", 0.5643, 0.7824, 0.6002], ["O", 0.1047, 0.5837, 0.6973], ["Hf", 0.1965, 0.7136, 0.5557], ["O", 0.7651, 0.9534, 0.5935], ["O", 0.8074, 0.4722, 0.7122], ["O", 0.3892, 0.3811, 0.9862], ["Hf", 0.6424, 0.3129, 0.5578], ["O", 0.5241, 0.2008, 0.9552], ["O", 0.8663, 0.871, 0.4749], ["O", 0.1643, 0.9028, 0.5789], ["O", 0.9997, 0.7214, 0.5609], ["Hf", 0.5967, 0.4307, 0.8468], ["Hf", 0.1514, 0.7351, 0.7277], ["Hf", 0.3339, 0.4209, 0.8984], ["O", 0.5605, 0.387, 0.7313], ["O", 0.206, 0.4607, 0.8532], ["Y", 0.7396, 0.2695, 0.7473], ["O", 0.4283, 0.2133, 0.667], ["Y", 0.3598, 0.4705, 0.7689], ["O", 0.0656, 0.2373, 0.6893], ["O", 0.5348, 0.4634, 0.5094], ["O", 0.9805, 0.6834, 0.8529], ["Y", 0.9368, 0.5331, 0.5618], ["O", 0.3569, 0.3661, 0.4696], ["O", 0.2333, 0.509, 0.948], ["O", 0.634, 0.0457, 0.6602], ["O", 0.415, 0.5045, 0.6161], ["O", 0.8095, 0.9769, 0.8197], ["O", 0.6262, 0.5389, 0.6659], ["O", 0.737, 0.2889, 0.5018], ["O", 0.3356, 0.0582, 0.8712], ["Y", 0.9514, 0.9138, 0.5701], ["O", 0.7624, 0.0575, 0.9507], ["Y", 0.3635, 0.8655, 0.8961], ["O", 0.7547, 0.8253, 0.898], ["Hf", 0.7716, 0.1304, 0.6256], ["O", 0.2584, 0.9679, 0.9503], ["O", 0.7902, 0.4236, 0.9577], ["Hf", 0.3415, 0.1802, 0.6051], ["O", 0.3242, 0.4207, 0.6983], ["O", 0.1034, 0.0646, 0.7592], ["O", 0.4433, 0.9329, 0.6565], ["O", 0.8865, 0.877, 0.9872], ["O", 0.8142, 0.2548, 0.6781], ["Hf", 0.424, 0.7524, 0.787], ["Hf", 0.0233, 0.0444, 0.6989], ["O", 0.3646, 0.6381, 0.5362], ["Y", 0.2626, 0.0724, 0.8033], ["O", 0.9553, 0.0692, 0.6301], ["Hf", 0.841, 0.3086, 0.9063], ["O", 0.6343, 0.1014, 0.7494], ["O", 0.1869, 0.1569, 0.5685], ["O", 0.6949, 0.7112, 0.5014], ["O", 0.2291, 0.8238, 0.499], ["O", 0.9514, 0.4192, 0.87], ["O", 0.6083, 0.1185, 0.4659], ["O", 0.301, 0.2512, 0.916], ["O", 0.6276, 0.3172, 0.6292], ["O", 0.1559, 0.5262, 0.5693], ["Hf", 0.2425, 0.0148, 0.5245], ["O", 0.2262, 0.081, 0.6606], ["Y", 0.9986, 0.4219, 0.717], ["Y", 0.2224, 0.5273, 0.6413], ["O", 0.6843, 0.7409, 0.7098], ["O", 0.0778, 0.9696, 0.8499], ["O", 0.8352, 0.2773, 0.5886], ["O", 0.1203, 0.1949, 0.8391]]}, "structure_after_r2scan": {"lattice_angstrom": [[10.88, 0.0, 0.0], [0.0, 10.88, 0.0], [0.0, 0.0, 30.022]], "sites_fractional": [["Si", 0.9777, 0.9688, 0.4578], ["Si", 0.266, 0.256, 0.4453], ["Si", 0.0245, 0.5222, 0.4532], ["Si", 0.2226, 0.7379, 0.4517], ["Si", 0.4999, 0.023, 0.4509], ["Si", 0.7149, 0.2214, 0.4543], ["Si", 0.4813, 0.456, 0.4562], ["Si", 0.763, 0.7693, 0.4577], ["Si", 0.1231, 0.3769, 0.4075], ["Si", 0.3786, 0.1279, 0.4002], ["Si", 0.1161, 0.8737, 0.4063], ["Si", 0.3808, 0.6235, 0.415], ["Si", 0.624, 0.3675, 0.4072], ["Si", 0.874, 0.1212, 0.4141], ["Si", 0.6206, 0.8752, 0.4117], ["Si", 0.8745, 0.6293, 0.4111], ["Si", 0.996, 0.2471, 0.3646], ["Si", 0.2461, 0.9978, 0.3615], ["Si", 0.995, 0.7471, 0.3613], ["Si", 0.2539, 0.5025, 0.364], ["Si", 0.503, 0.2526, 0.3585], ["Si", 0.749, 0.999, 0.3648], ["Si", 0.5003, 0.7479, 0.365], ["Si", 0.7508, 0.5016, 0.3644], ["Si", 0.125, 0.125, 0.3171], ["Si", 0.375, 0.375, 0.3171], ["Si", 0.125, 0.625, 0.3171], ["Si", 0.375, 0.875, 0.3171], ["Si", 0.625, 0.125, 0.3171], ["Si", 0.875, 0.375, 0.3171], ["Si", 0.625, 0.625, 0.3171], ["Si", 0.875, 0.875, 0.3171], ["Si", 0.0, 0.0, 0.2718], ["Si", 0.25, 0.25, 0.2718], ["Si", 0.0, 0.5, 0.2718], ["Si", 0.25, 0.75, 0.2718], ["Si", 0.5, 0.0, 0.2718], ["Si", 0.75, 0.25, 0.2718], ["Si", 0.5, 0.5, 0.2718], ["Si", 0.75, 0.75, 0.2718], ["Si", 0.125, 0.375, 0.2265], ["Si", 0.375, 0.125, 0.2265], ["Si", 0.125, 0.875, 0.2265], ["Si", 0.375, 0.625, 0.2265], ["Si", 0.625, 0.375, 0.2265], ["Si", 0.875, 0.125, 0.2265], ["Si", 0.625, 0.875, 0.2265], ["Si", 0.875, 0.625, 0.2265], ["Si", 0.0, 0.25, 0.1812], ["Si", 0.25, 0.0, 0.1812], ["Si", 0.0, 0.75, 0.1812], ["Si", 0.25, 0.5, 0.1812], ["Si", 0.5, 0.25, 0.1812], ["Si", 0.75, 0.0, 0.1812], ["Si", 0.5, 0.75, 0.1812], ["Si", 0.75, 0.5, 0.1812], ["Si", 0.125, 0.125, 0.1359], ["Si", 0.375, 0.375, 0.1359], ["Si", 0.125, 0.625, 0.1359], ["Si", 0.375, 0.875, 0.1359], ["Si", 0.625, 0.125, 0.1359], ["Si", 0.875, 0.375, 0.1359], ["Si", 0.625, 0.625, 0.1359], ["Si", 0.875, 0.875, 0.1359], ["Si", 0.0017, 0.0004, 0.0913], ["Si", 0.2495, 0.2492, 0.0904], ["Si", 0.9995, 0.5002, 0.0893], ["Si", 0.253, 0.7488, 0.0898], ["Si", 0.5022, 0.9979, 0.0884], ["Si", 0.7505, 0.2511, 0.0901], ["Si", 0.5004, 0.4993, 0.0903], ["Si", 0.7473, 0.7515, 0.0902], ["Si", 0.1277, 0.3766, 0.0433], ["Si", 0.3721, 0.1218, 0.0444], ["Si", 0.123, 0.8706, 0.0463], ["Si", 0.3808, 0.6276, 0.0429], ["Si", 0.6237, 0.3729, 0.0446], ["Si", 0.8789, 0.128, 0.0457], ["Si", 0.6326, 0.8798, 0.0405], ["Si", 0.8674, 0.6215, 0.0454], ["Si", 0.0228, 0.2293, 0.9999], ["Si", 0.2275, 0.011, 0.001], ["Si", 0.9752, 0.7664, 0.0038], ["Si", 0.2784, 0.4785, 0.0001], ["Si", 0.4797, 0.2653, 0.0011], ["Si", 0.7861, 0.9893, 0.9967], ["Si", 0.5305, 0.728, 0.9977], ["Si", 0.7327, 0.5082, 0.9979], ["Y", 0.5773, 0.6349, 0.55], ["O", 0.7286, 0.4386, 0.7949], ["Hf", 0.572, 0.9618, 0.6016], ["O", 0.4822, 0.78, 0.9495], ["O", 0.4423, 0.3229, 0.8454], ["O", 0.0427, 0.9979, 0.5065], ["O", 0.2941, 0.8739, 0.8079], ["O", 0.7552, 0.6878, 0.7858], ["O", 0.1895, 0.3419, 0.7616], ["Hf", 0.1216, 0.7994, 0.829], ["O", 0.8946, 0.1469, 0.873], ["O", 0.2615, 0.655, 0.7774], ["O", 0.3645, 0.1381, 0.7445], ["Hf", 0.0772, 0.3646, 0.8177], ["O", 0.3094, 0.7884, 0.6977], ["O", 0.5144, 0.562, 0.8051], ["Hf", 0.9643, 0.0829, 0.8066], ["Y", 0.3342, 0.442, 0.5438], ["Hf", 0.4977, 0.399, 0.6654], ["O", 0.0286, 0.6936, 0.9621], ["O", 0.473, 0.6247, 0.7307], ["Hf", 0.5027, 0.0483, 0.711], ["O", 0.6324, 0.1304, 0.5753], ["O", 0.9912, 0.5016, 0.7831], ["O", 0.5776, 0.0295, 0.8784], ["O", 0.1314, 0.6251, 0.4712], ["Y", 0.0826, 0.5971, 0.9068], ["O", 0.2302, 0.319, 0.6291], ["O", 0.4115, 0.9894, 0.4924], ["Hf", 0.7554, 0.0012, 0.8843], ["O", 0.9318, 0.2564, 0.782], ["O", 0.4959, 0.5145, 0.8975], ["O", 0.2208, 0.1632, 0.4836], ["O", 0.095, 0.8734, 0.6786], ["Hf", 0.2592, 0.8948, 0.6421], ["O", 0.2156, 0.7364, 0.8832], ["O", 0.5144, 0.8888, 0.7506], ["Y", 0.1551, 0.1217, 0.9073], ["O", 0.7345, 0.5485, 0.8723], ["O", 0.6687, 0.2822, 0.8801], ["Hf", 0.6592, 0.5706, 0.7399], ["O", 0.1247, 0.1199, 0.9868], ["O", 0.4961, 0.7756, 0.8493], ["O", 0.0404, 0.8026, 0.7693], ["Y", 0.0437, 0.2488, 0.6115], ["Y", 0.5123, 0.7297, 0.6706], ["O", 0.885, 0.0189, 0.7339], ["O", 0.9661, 0.4469, 0.6318], ["O", 0.6369, 0.6225, 0.9792], ["O", 0.3852, 0.009, 0.5807], ["O", 0.9681, 0.4625, 0.4975], ["Y", 0.737, 0.8893, 0.7562], ["Hf", 0.2557, 0.2404, 0.7027], ["Hf", 0.8575, 0.5768, 0.8221], ["Hf", 0.7781, 0.4232, 0.6446], ["O", 0.4473, 0.2859, 0.5663], ["Y", 0.6217, 0.6953, 0.9008], ["O", 0.7278, 0.4941, 0.5777], ["O", 0.262, 0.7164, 0.6168], ["O", 0.9892, 0.2639, 0.948], ["Hf", 0.4849, 0.1803, 0.8914], ["O", 0.5687, 0.7796, 0.5987], ["O", 0.108, 0.578, 0.6971], ["Hf", 0.1975, 0.7112, 0.5544], ["O", 0.7691, 0.9537, 0.593], ["O", 0.8095, 0.4725, 0.7117], ["O", 0.39, 0.3823, 0.9867], ["Hf", 0.6441, 0.3098, 0.5573], ["O", 0.5247, 0.2029, 0.955], ["O", 0.8686, 0.8713, 0.4752], ["O", 0.1662, 0.9003, 0.5778], ["O", 0.001, 0.7206, 0.5604], ["Hf", 0.5999, 0.4375, 0.8469], ["Hf", 0.1538, 0.732, 0.7257], ["Hf", 0.3354, 0.4273, 0.898], ["O", 0.5628, 0.3876, 0.7307], ["O", 0.2055, 0.4641, 0.8535], ["Y", 0.7405, 0.2714, 0.7474], ["O", 0.4304, 0.2097, 0.6666], ["Y", 0.3634, 0.4725, 0.768], ["O", 0.0698, 0.2357, 0.6881], ["O", 0.5351, 0.461, 0.5086], ["O", 0.9852, 0.6841, 0.8516], ["Y", 0.9364, 0.534, 0.5608], ["O", 0.3568, 0.3666, 0.4691], ["O", 0.2348, 0.5123, 0.9484], ["O", 0.6385, 0.0416, 0.6602], ["O", 0.4179, 0.5044, 0.6165], ["O", 0.8138, 0.9788, 0.8181], ["O", 0.6276, 0.5366, 0.6654], ["O", 0.7398, 0.2857, 0.502], ["O", 0.3394, 0.0636, 0.8718], ["Y", 0.9536, 0.9128, 0.5682], ["O", 0.7653, 0.0599, 0.9497], ["Y", 0.3657, 0.8688, 0.8955], ["O", 0.7588, 0.8307, 0.8973], ["Hf", 0.7739, 0.1292, 0.6257], ["O", 0.2594, 0.9703, 0.95], ["O", 0.7904, 0.4303, 0.9566], ["Hf", 0.3428, 0.1782, 0.6048], ["O", 0.3273, 0.4176, 0.6978], ["O", 0.1128, 0.0689, 0.7569], ["O", 0.4481, 0.928, 0.6563], ["O", 0.8857, 0.879, 0.9873], ["O", 0.8173, 0.2554, 0.6785], ["Hf", 0.4306, 0.7532, 0.7878], ["Hf", 0.0307, 0.0421, 0.6974], ["O", 0.3657, 0.6347, 0.5357], ["Y", 0.2673, 0.0731, 0.8036], ["O", 0.9582, 0.0694, 0.6299], ["Hf", 0.8444, 0.3097, 0.9064], ["O", 0.6393, 0.1007, 0.7477], ["O", 0.1886, 0.1539, 0.5687], ["O", 0.702, 0.7087, 0.5016], ["O", 0.2335, 0.8216, 0.4981], ["O", 0.951, 0.4197, 0.8689], ["O", 0.6088, 0.1188, 0.4664], ["O", 0.3033, 0.258, 0.9153], ["O", 0.6315, 0.3129, 0.6295], ["O", 0.1568, 0.5238, 0.5686], ["Hf", 0.2438, 0.0139, 0.5233], ["O", 0.2298, 0.0767, 0.6612], ["Y", 0.9995, 0.4165, 0.717], ["Y", 0.224, 0.5245, 0.6405], ["O", 0.6832, 0.7414, 0.7076], ["O", 0.0842, 0.9701, 0.8471], ["O", 0.8361, 0.2752, 0.5887], ["O", 0.1236, 0.1958, 0.8381]]}, "definitions": "The barrier for holes is the channel's valence edge less the insulator's, and that for electrons is the insulator's conduction edge less the channel's. By our own rule, the glass's valence edge passes over one filled level for every 20 anions, which in oxides usually puts it 0.2 to 0.7 eV under the highest, and with nitrogen can put it further. Its conduction edge passes over up to as many empty levels that are spread over fewer than ten atoms.", "run_times": ["r²SCAN and HSE06 on the channel's crystal in our DFT code (8 atoms): 26 s on 16 vCPUs (Intel Xeon).", "melt, quench and vibrations of the glass with PET-MAD, 6 runs (98 atoms): 840 to 2,574 s each on 4 vCPUs (AMD EPYC, Intel Xeon).", "r²SCAN relaxation of the glass in our DFT code, 6 runs (98 atoms): 110 to 1,325 s each on 16 vCPUs (AMD EPYC, Intel Xeon).", "levels of the glass in our DFT code, once with HSE06 and twice with dielectric-dependent PBE0, 6 runs (98 atoms): 412 to 1,794 s each on 16 vCPUs (AMD EPYC, Intel Xeon).", "melt and quench of the insulator on the channel with PET-MAD, 10 runs (216 atoms): 438 to 1,717 s each on 16 vCPUs (AMD EPYC, Intel Xeon).", "r²SCAN relaxation of the stack in our DFT code, 10 runs (216 atoms): 121 to 607 s each on 16 vCPUs (AMD EPYC, Intel Xeon)."]}